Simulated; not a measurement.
{"property": "XPS core-level shifts at a defect", "host": "wurtzite AlN", "formula": "AlN", "space_group": "P6_3mc", "defect": "an interstitial H next to an interstitial H", "symbol": "H_i–H_i(0)", "charge": 0, "series": ["Core-level shifts of the host's atoms around an interstitial guest next to an interstitial H in wurtzite AlN"], "method": "Every value is calculated by DFT, and not measured, in the plane-wave PAW program VASP 6.6.1. The cell has 160 sites, on a lattice from r²SCAN in our DFT code, with one mean-value k-point, a cutoff of 410 eV and the PAW files Al_GW, H and N. The start is the lowest state of this charge in an earlier search of many sites, shapes and spins, in r²SCAN and HSE06. Its relaxation is in the meta-GGA r²SCAN, as a closed shell. That state's bonds, charges and core levels are used to choose at most three atoms, within 5.5 Å of the defect. On that structure, r²SCAN, the screened hybrid HSE06 and the GGA PBEsol give each one's binding energy as the difference of two total energies (ΔSCF), without and with a whole core hole. Its electron leaves the cell, the valence electrons relax, and the atoms and the other core electrons are held. The hole has no spin, and there is no spin–orbit coupling. Such an energy holds a constant of the PAW file, so only its shift is given, from a reference in the same supercell. Our own code aligns each cell with the perfect one by its far atoms' core levels, and takes out the potential of a charged defect's images, as Kumagai and Oba's point charges (Phys. Rev. B 89, 195205) in the crystal's calculated static permittivity. Bader charges are from critic2, with the smooth valence density summed in the whole density's basins, so they can differ from all-electron ones. The warm-ups start from neutral atoms' density, which in a charged cell draws a harmless warning from VASP's mixer (BRMIX).", "definitions": "A positive shift is to a higher binding energy. It's that between two peaks of one sample, with one Fermi level, in the limit of few defects. A defect that moves the Fermi level also moves all the peaks together, which isn't counted. A charged defect's own potential is counted, with no screening by free carriers or by a nearby defect of the other sign. The initial-state part is from the Kohn–Sham core level in the ground state, and the screening part is the rest, which is negative where the electrons screen the hole better than at the reference. The final state is the one that an SCF with a closed shell reached, and there are no satellites, widths or intensities. Few atoms lie beside a dilute defect, so a shift doesn't show that its peak could be seen. A small v is a vacancy.", "lab_check": "This method missed its lab check, whose mark was a mean miss of 25%. On 36 shifts of a host's atom with one or two known bonds changed, r²SCAN's mean miss was 0.63 eV, or 56% of the measured shifts' mean size (59% in HSE06 and 52% in PBEsol). Of the 34 that were measured at 0.3 eV or more, it gave 33 the right sign and 1 almost no shift, but it gave the smaller shift of Si–H in silicon the wrong sign. All are lines of O, C, Si, Ge or As, so no metal's line was checked, and none was measured at a lone defect in a bulk crystal. They are of the same bond at a surface, at an interface or in a film, where its strain, screening and charge differ. Our shift was too large in 13 of the 14 where our defect was charged (mostly O–H), and too small in 15 of the 22 where it was neutral. On 6 shifts between two forms of a guest, mostly in heavily doped or implanted samples, r²SCAN's mean miss was 2.55 eV (89%), with every sign right. Most of that miss is from two shifts in SiO₂ between forms of opposite charge, which it made about 2.5 times too large.", "known_error": "In our tests in r²SCAN, a cell about twice as large moved 35 shifts at 16 charged defects by a mean 0.02 eV (1.5% of their mean size) and at most 0.08, and 12 shifts at 6 neutral ones by a mean 0.04 eV (6%) and at most 0.15, at a deep defect in silicon. A cutoff of 600 eV with harder PAW files for the light elements moved 20 shifts by a mean 0.01 eV (0.7%). Like atoms' core levels in the perfect cells differ by up to 0.04 eV, and mostly by under 0.01, so a shift of under 0.1 eV means little. Searching 61 defects again, with three times the random moves, found a lower state at 7 of their 183 stable charges (4%).", "notes": ["H has no core level.", "In our tests on a few gas molecules, the frozen core of this PAW file for Al put two Al 2p shifts a mean 0.15 eV (12%) off all-electron ΔSCF's in PySCF."], "lines": [{"line": "N 1s", "atom": "N10", "which": "of the N at and around the defect, the one with the largest initial-state shift, which is on or near a site of its own, 2.1 Å from the nearest part of the defect", "neighbours_in_r²SCAN": "4 Al at 1.87 to 1.92 Å", "Bader_charge_in_r²SCAN_e": -2.37, "against": "the line of N in the perfect crystal", "shift_eV": {"r²SCAN": -0.12, "HSE06": -0.11, "PBEsol": -0.1}, "agreement_between_methods": "The three methods don't settle the sign, as at least one is within 0.1 eV of zero. They span 0.02 eV, or 18% of their mean size.", "parts_in_r²SCAN_eV": {"initial_state": -0.08, "screening": -0.04}, "alignment_and_images_included_in_r²SCAN_eV": 0.03, "reference_sites_in_r²SCAN": [{"neighbours": "4 Al at 1.89 to 1.90 Å", "Bader_charge_e": -2.4}]}, {"line": "Al 2p", "atom": "Al5", "which": "of the Al at and around the defect, the one with the largest initial-state shift, which is on or near a site of its own, 1.8 Å from the nearest part of the defect", "neighbours_in_r²SCAN": "1 H at 1.85 Å and 4 N at 1.88 to 1.93 Å", "Bader_charge_in_r²SCAN_e": 2.4, "against": "the line of Al in the perfect crystal", "shift_eV": {"r²SCAN": 0.19, "HSE06": 0.19, "PBEsol": 0.16}, "agreement_between_methods": "The three methods agree on the sign. They span 0.03 eV, or 17% of their mean size.", "parts_in_r²SCAN_eV": {"initial_state": 0.24, "screening": -0.05}, "alignment_and_images_included_in_r²SCAN_eV": 0.03, "reference_sites_in_r²SCAN": [{"neighbours": "4 N at 1.89 to 1.90 Å", "Bader_charge_e": 2.4}]}], "structure_in_r²SCAN": {"shape": "One H lies between the sites, with 1 H at 0.74 Å, 3 N at 2.01 to 2.02 Å and 6 Al at 2.10 to 2.33 Å. One H lies between the sites, with 1 H at 0.74 Å, 3 Al at 1.85 Å and 3 N at 2.05 to 2.06 Å. Those two atoms are 0.74 Å apart.", "largest_force_eV_per_Å": 0.01, "triplet_above_the_closed_shell_at_this_structure_and_k_point_eV": 5.71, "nearest_and_most_shifted_atoms": {"columns": "atom, x, y and z (Å from the defect's middle), Bader charge (e), and initial-state shift (eV; Al 2p and N 1s) from its own site in the perfect crystal, or for one of the defect's own atoms from its reference", "rows": ["H1 0.002 -0.002 0.368 +0.10 –", "H2 -0.002 0.002 -0.368 -0.28 –", "Al3 -1.575 -0.909 -0.695 +2.40 +0.23", "Al4 0.000 1.820 -0.694 +2.40 +0.23", "Al5 1.574 -0.908 -0.695 +2.40 +0.24", "N6 1.572 -0.907 1.236 -2.37 +0.08", "N7 -1.573 -0.908 1.235 -2.37 +0.07", "N8 -0.001 1.818 1.236 -2.37 +0.08", "N9 -1.585 0.916 -1.303 -2.37 -0.08", "N10 1.584 0.917 -1.304 -2.37 -0.08", "N11 -0.001 -1.830 -1.305 -2.37 -0.08", "Al12 -0.001 -1.815 1.823 +2.39 +0.10", "Al13 1.571 0.909 1.824 +2.40 +0.10", "Al14 -1.572 0.909 1.824 +2.39 +0.10", "Al15 -1.561 0.902 -3.186 +2.40 -0.07", "Al16 1.561 0.902 -3.186 +2.40 -0.07"]}, "primitive_cell_Å": ["3.1071 0.0000 0.0000", "-1.5536 2.6908 0.0000", "0.0000 0.0000 4.9789"], "supercell_matrix": [[-4, 0, 0], [1, -2, 2], [2, 5, 0]], "nearest_image_Å": 12.4}, "run_times": ["r²SCAN relaxation in VASP, with core levels and a triplet's single point (162 atoms): 303 s on 16 vCPUs (AMD EPYC).", "r²SCAN relaxation of the perfect cell in VASP, with core levels (160 atoms): 205 s on 16 vCPUs (AMD EPYC).", "r²SCAN single points without a core hole and with each, in VASP, from a semilocal warm-up, 3 runs (160 to 162 atoms): 252 to 515 s each on 16 vCPUs (AMD EPYC).", "HSE06 single point without a core hole, in VASP, from a semilocal warm-up, 2 runs (160 to 162 atoms): 604 to 627 s each on 16 vCPUs (AMD EPYC, Intel Xeon).", "HSE06 single point with a core hole, in VASP, from a semilocal warm-up, 4 runs (160 to 162 atoms): 383 to 597 s each on 16 vCPUs (AMD EPYC, Intel Xeon).", "PBEsol single points without a core hole and with each, in VASP, from a semilocal warm-up, 3 runs (160 to 162 atoms): 89 to 268 s each on 16 vCPUs (AMD EPYC, Intel Xeon).", "PBEsol single point without a core hole, in VASP, from a semilocal warm-up (160 atoms): 59 s on 16 vCPUs (Intel Xeon).", "r²SCAN single point in VASP, and its Bader charges in critic2, 2 runs (160 to 162 atoms): 216 to 245 s each on 16 vCPUs (AMD EPYC)."]}